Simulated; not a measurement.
{"material": "amorphous Be₀.₅Hf₀.₅O₀.₉₁N₀.₃₉ on monolayer MoS₂", "family": "amorphous insulators on monolayer channels", "design": {"channel": "MoS2", "host": "Hf", "guest": "Be", "share": 0.5, "nitrogen": 0.3}, "what": "one periodic stack of amorphous Be₀.₅Hf₀.₅O₀.₉₁N₀.₃₉ and monolayer MoS₂, with two interfaces", "formula": "Be29Hf29Mo12H8N24O55S24", "method": "A stack is periodic, with one perfect trigonal prismatic sheet of 12 formula units between the two faces of a film of the insulator. The film was melted and quenched alone by the learned potential PET-MAD, with every mass set to 25 u, and four hydrogens on each face, which extra anions balance (two H₂O in an oxide). Restraints kept it within 21 Å, the anions apart, and each hydrogen on an anion near its face. That potential, with D3's dispersion, laid the sheet on the film and set the stack's height. Then r²SCAN+rVV10 relaxed its atoms for up to about eight steps at Γ, and r²SCAN at one other k-point lined up the sheet and the film's middle by the potentials at their atoms. The insulator's edges are medians over 6 cells of the glass alone, which PET-MAD quenched and r²SCAN relaxed. They are from PBE0 with 1/ε∞ of exact exchange, in one snapshot of PET-MAD's zero-point and 300 K vibrations. The sheet is cut from the 2H crystal, as r²SCAN+rVV10 relaxes that. Its edges are the free sheet's in HSE06, each moved as spin–orbit coupling moves r²SCAN's. The code is our DFT code, but for the crystal, the spin–orbit shifts and the glass's ε∞, which are VASP's.", "check_against_measurements": {"summary": "This method failed its check, against 20 barriers for holes by photoemission on MoS₂ and WS₂ of one or more layers. A change of insulator was 1.31 eV off (root mean square), where 0.5 was allowed and predicting no change gives 1.28. The values were 1.0 eV off, and the worst, one each of TiO₂ and ZnO, 2.5 eV. Three changes of channel on silica were 0.95 eV off, against 0.57. Six conduction edges by internal photoemission were from 0.4 eV too low to 1.4 eV too high. These figures are from before hydrogen was tethered to the anions in the melt. The channel's gap, which the barrier for electrons subtracts, is unchecked, as are the density, the permittivity and the bonds.", "properties": {}}, "caveats": ["The barriers rest on the dipoles of the film's faces, which the potential and the assumed amount of hydrogen set, and the standard errors leave that out. The potential feels no long-range field, and nothing keeps a film unpolarised. So a stack's barriers are for the film's middle, between faces whose own can differ by 2 eV. An insulator that is grown on a sheet may meet it quite differently, and its screening of the sheet's gap isn't included.", "A stack has a gap if r²SCAN gives it over 0.3 eV at its one k-point. The others are averaged in, and the mean is unsound if they are the majority.", "By our own rule, a cell is partly crystallised if its cations' strongest Bragg peak is over half a perfect crystal's. Glassy ones have 0.15 to 0.4 of it, and some lie between.", "The hybrid's gaps of these glasses can miss those of real films by about 2 eV either way. Silica's is 9.9 eV against a measured 8.9 (Afanas'ev and Stesmans, 2000).", "The quick quench leaves defects in some films, such as molecules of water, or silicon with under four anions."], "against_photoemission": "This very pair wasn't compared. In the check's Hf₀.₆₄Al₀.₃₆O₁.₈₂ on multilayer MoS₂, the barrier for holes is 0.34 eV below one group's measured value. In the check's HfO₂ on multilayer MoS₂, the barrier for holes is 0.19 eV above the median of 2 series of measurements (whose values span 0.2 eV). Nitrogen moves the valence edge, and this design may miss by another amount.", "this_stack": {"electron_barrier_ev": 2.529, "hole_barrier_ev": 0.162, "r2scan_gap_at_one_k_point_ev": 1.443}, "mean_of_all_stacks": {"electron_barrier_ev": 2.311, "hole_barrier_ev": 0.383, "percent_with_a_gap": 100.0}, "partly_crystallised": false, "strongest_bragg_peak_of_the_cations": 0.176, "closest_pair_across_without_hydrogen": {"atoms": "S–O", "angstrom": 2.85}, "hydrogens_on_no_anion": 0, "oxygens_with_two_or_more_hydrogens": 0, "quench_ps": 15.0, "structure_from_learned_potential": {"lattice_angstrom": [[11.0, 0.0, 0.0], [-5.5, 9.526, 0.0], [0.0, 0.0, 22.63]], "sites_fractional": [["Mo", 0.149, 0.6268, 0.0627], ["S", 0.814, 0.2948, 0.9964], ["S", 0.8111, 0.2926, 0.1328], ["Mo", 0.3157, 0.9605, 0.0617], ["S", 0.9811, 0.6274, 0.9949], ["S", 0.9848, 0.6307, 0.132], ["Mo", 0.15, 0.1279, 0.0645], ["S", 0.8141, 0.7937, 0.9975], ["S", 0.8171, 0.7954, 0.134], ["Mo", 0.3156, 0.4614, 0.0648], ["S", 0.9803, 0.1251, 0.9977], ["S", 0.9825, 0.1279, 0.1337], ["Mo", 0.4829, 0.7946, 0.0635], ["S", 0.1493, 0.459, 0.995], ["S", 0.1485, 0.4622, 0.1328], ["Mo", 0.4817, 0.2936, 0.0653], ["S", 0.1482, 0.9622, 0.9941], ["S", 0.1523, 0.9617, 0.131], ["Mo", 0.6482, 0.6277, 0.0659], ["S", 0.3166, 0.2953, 0.9961], ["S", 0.315, 0.2949, 0.1339], ["Mo", 0.8129, 0.96, 0.0655], ["S", 0.4833, 0.627, 0.996], ["S", 0.4809, 0.629, 0.1336], ["Mo", 0.6468, 0.1256, 0.0637], ["S", 0.3162, 0.7932, 0.9935], ["S", 0.3149, 0.7933, 0.1302], ["Mo", 0.8151, 0.4616, 0.0647], ["S", 0.4834, 0.1302, 0.9944], ["S", 0.4796, 0.1235, 0.1314], ["Mo", 0.9836, 0.7958, 0.0637], ["S", 0.6471, 0.4608, 0.9973], ["S", 0.65, 0.4613, 0.1344], ["Mo", 0.9815, 0.2946, 0.0651], ["S", 0.6493, 0.9607, 0.9952], ["S", 0.6462, 0.9609, 0.1332], ["N", 0.9207, 0.2537, 0.63], ["N", 0.3239, 0.9291, 0.2571], ["Be", 0.5096, 0.4281, 0.6578], ["Be", 0.733, 0.4274, 0.6182], ["N", 0.2807, 0.2412, 0.5082], ["O", 0.5169, 0.4638, 0.4083], ["O", 0.6483, 0.7346, 0.4384], ["O", 0.3156, 0.0501, 0.4452], ["O", 0.8008, 0.7201, 0.5411], ["Be", 0.6609, 0.8243, 0.2954], ["N", 0.0892, 0.5618, 0.831], ["O", 0.3533, 0.5385, 0.8275], ["Hf", 0.6215, 0.1294, 0.4193], ["O", 0.2117, 0.7986, 0.7673], ["Hf", 0.9722, 0.1692, 0.4238], ["N", 0.941, 0.7413, 0.7925], ["O", 0.2495, 0.1304, 0.3372], ["Be", 0.2567, 0.3161, 0.673], ["N", 0.0285, 0.0071, 0.583], ["O", 0.7225, 0.1075, 0.7163], ["Hf", 0.3293, 0.77, 0.3197], ["O", 0.4758, 0.2484, 0.7893], ["O", 0.0876, 0.7977, 0.6085], ["N", 0.7582, 0.4885, 0.3332], ["O", 0.9252, 0.9946, 0.7778], ["Be", 0.2134, 0.891, 0.4361], ["N", 0.405, 0.4229, 0.71], ["O", 0.4983, 0.0177, 0.346], ["O", 0.9001, 0.7985, 0.3536], ["Hf", 0.2165, 0.7717, 0.6684], ["N", 0.5138, 0.6836, 0.6564], ["Be", 0.5342, 0.6368, 0.3815], ["Be", 0.8057, 0.9503, 0.8243], ["O", 0.0434, 0.5649, 0.4854], ["O", 0.2238, 0.5776, 0.275], ["O", 0.6057, 0.0583, 0.6167], ["O", 0.2268, 0.4785, 0.5141], ["Hf", 0.2435, 0.6201, 0.4459], ["O", 0.8393, 0.9773, 0.4743], ["O", 0.0698, 0.9245, 0.2529], ["O", 0.0205, 0.2156, 0.3263], ["N", 0.2619, 0.6073, 0.7136], ["Hf", 0.3241, 0.6933, 0.7915], ["Hf", 0.898, 0.8328, 0.4415], ["Hf", 0.632, 0.5634, 0.4858], ["O", 0.3876, 0.8111, 0.6218], ["Be", 0.6008, 0.9923, 0.8083], ["Be", 0.4241, 0.3155, 0.5467], ["Be", 0.6009, 0.0113, 0.298], ["O", 0.6154, 0.1552, 0.5093], ["O", 0.5683, 0.3649, 0.5149], ["O", 0.6707, 0.5248, 0.6445], ["Be", 0.7446, 0.1966, 0.6555], ["O", 0.7487, 0.0508, 0.8354], ["Hf", 0.1317, 0.3826, 0.8306], ["Hf", 0.7483, 0.3563, 0.2633], ["Be", 0.001, 0.8747, 0.6241], ["Hf", 0.4087, 0.1198, 0.3013], ["Be", 0.6964, 0.3277, 0.5115], ["Hf", 0.5071, 0.9479, 0.5387], ["O", 0.729, 0.1684, 0.2831], ["N", 0.9633, 0.5425, 0.7222], ["N", 0.7743, 0.326, 0.8252], ["Hf", 0.9022, 0.5086, 0.4013], ["Hf", 0.8243, 0.6192, 0.7243], ["N", 0.3573, 0.9965, 0.6906], ["Hf", 0.3449, 0.0195, 0.7764], ["Be", 0.6067, 0.4124, 0.3698], ["Hf", 0.476, 0.1432, 0.633], ["O", 0.1105, 0.7143, 0.2978], ["O", 0.1965, 0.3186, 0.4168], ["Be", 0.0513, 0.6754, 0.7867], ["Hf", 0.9975, 0.4014, 0.5536], ["O", 0.4225, 0.2942, 0.6162], ["N", 0.8317, 0.615, 0.4513], ["Hf", 0.0664, 0.4409, 0.686], ["Be", 0.7711, 0.6549, 0.3293], ["O", 0.8762, 0.7731, 0.6649], ["Be", 0.9262, 0.4237, 0.7839], ["O", 0.7691, 0.3384, 0.4423], ["O", 0.5383, 0.2685, 0.2497], ["O", 0.7921, 0.1313, 0.385], ["O", 0.5188, 0.0672, 0.8259], ["N", 0.5122, 0.853, 0.7692], ["Be", 0.0823, 0.5789, 0.2666], ["Hf", 0.908, 0.1099, 0.7075], ["Be", 0.8245, 0.2114, 0.8436], ["O", 0.966, 0.2637, 0.8837], ["Be", 0.6041, 0.2294, 0.8125], ["Hf", 0.1958, 0.0297, 0.5313], ["O", 0.5364, 0.8528, 0.2856], ["Hf", 0.6948, 0.7373, 0.6149], ["O", 0.511, 0.5799, 0.5502], ["Be", 0.7877, 0.6699, 0.8366], ["O", 0.5218, 0.2484, 0.3786], ["N", 0.3681, 0.6189, 0.3782], ["Hf", 0.9574, 0.6608, 0.5333], ["O", 0.3477, 0.3961, 0.2923], ["O", 0.2306, 0.2744, 0.8127], ["Hf", 0.3365, 0.2367, 0.4181], ["Be", 0.1609, 0.1545, 0.7668], ["O", 0.572, 0.9397, 0.4534], ["N", 0.7408, 0.7945, 0.8559], ["Be", 0.7837, 0.4456, 0.865], ["O", 0.2494, 0.7895, 0.4025], ["Hf", 0.4507, 0.4213, 0.7926], ["N", 0.8162, 0.9738, 0.2878], ["O", 0.7766, 0.5641, 0.8841], ["N", 0.0786, 0.8495, 0.4808], ["O", 0.3562, 0.7455, 0.515], ["N", 0.6329, 0.6707, 0.3182], ["Be", 0.667, 0.8731, 0.4734], ["Be", 0.0048, 0.9065, 0.7862], ["Be", 0.1889, 0.3234, 0.4962], ["O", 0.9449, 0.4602, 0.2452], ["O", 0.3643, 0.0244, 0.5639], ["O", 0.071, 0.4773, 0.3849], ["Be", 0.1499, 0.848, 0.2623], ["N", 0.9999, 0.2393, 0.5088], ["N", 0.9994, 0.3181, 0.762], ["Hf", 0.3534, 0.6116, 0.5836], ["Hf", 0.8821, 0.0586, 0.5661], ["O", 0.1654, 0.0201, 0.785], ["Hf", 0.0144, 0.0016, 0.3151], ["Be", 0.3819, 0.5575, 0.6921], ["Hf", 0.2116, 0.4324, 0.3343], ["O", 0.1258, 0.5748, 0.607], ["O", 0.0382, 0.0327, 0.4068], ["O", 0.6742, 0.2949, 0.6576], ["Be", 0.8476, 0.1349, 0.3138], ["N", 0.8289, 0.4428, 0.5608], ["N", 0.7771, 0.9436, 0.6511], ["O", 0.6542, 0.878, 0.5486], ["O", 0.2401, 0.4257, 0.6338], ["O", 0.6584, 0.5606, 0.7805], ["Hf", 0.5738, 0.8986, 0.6814], ["O", 0.1302, 0.1856, 0.7024], ["H", 0.8228, 0.9892, 0.2429], ["H", 0.363, 0.9331, 0.2159], ["H", 0.5583, 0.5939, 0.2921], ["H", 0.3592, 0.366, 0.2539], ["H", 0.0713, 0.5767, 0.8741], ["H", 0.7599, 0.8072, 0.9001], ["H", 0.9612, 0.2129, 0.9197], ["H", 0.6344, 0.7491, 0.854]]}, "structure_after_r2scan": {"lattice_angstrom": [[11.0, 0.0, 0.0], [-5.5, 9.526, 0.0], [0.0, 0.0, 22.63]], "sites_fractional": [["Mo", 0.1813, 0.5931, 0.063], ["S", 0.8437, 0.2594, 0.9976], ["S", 0.8482, 0.2589, 0.1346], ["Mo", 0.3474, 0.9258, 0.0632], ["S", 0.0122, 0.5911, 0.9945], ["S", 0.0187, 0.5978, 0.1321], ["Mo", 0.1808, 0.0933, 0.0636], ["S", 0.8449, 0.7581, 0.9958], ["S", 0.8497, 0.7605, 0.134], ["Mo", 0.3478, 0.426, 0.0646], ["S", 0.0124, 0.092, 0.9951], ["S", 0.0149, 0.0937, 0.1333], ["Mo", 0.5141, 0.7588, 0.0644], ["S", 0.1815, 0.4252, 0.9947], ["S", 0.1806, 0.4271, 0.1331], ["Mo", 0.5138, 0.2587, 0.0667], ["S", 0.1813, 0.9272, 0.9937], ["S", 0.1802, 0.9258, 0.1311], ["Mo", 0.6814, 0.5931, 0.0658], ["S", 0.3502, 0.2603, 0.9958], ["S", 0.3447, 0.2583, 0.1341], ["Mo", 0.8471, 0.9258, 0.065], ["S", 0.5158, 0.5921, 0.9957], ["S", 0.5131, 0.5926, 0.1342], ["Mo", 0.6799, 0.0922, 0.0657], ["S", 0.349, 0.7597, 0.9941], ["S", 0.3466, 0.7587, 0.1324], ["Mo", 0.8487, 0.4271, 0.0659], ["S", 0.5157, 0.0952, 0.996], ["S", 0.5122, 0.0898, 0.1342], ["Mo", 0.014, 0.7602, 0.0627], ["S", 0.6799, 0.4248, 0.9981], ["S", 0.6835, 0.4264, 0.136], ["Mo", 0.0137, 0.2597, 0.0643], ["S", 0.6805, 0.927, 0.9961], ["S", 0.6799, 0.9245, 0.1341], ["N", 0.9147, 0.2659, 0.6307], ["N", 0.3094, 0.9317, 0.2569], ["Be", 0.5057, 0.4415, 0.6571], ["Be", 0.7267, 0.4378, 0.6188], ["N", 0.2713, 0.249, 0.5081], ["O", 0.5048, 0.4702, 0.4076], ["O", 0.6356, 0.7422, 0.438], ["O", 0.3103, 0.0584, 0.4448], ["O", 0.7905, 0.7278, 0.54], ["Be", 0.6472, 0.8318, 0.2942], ["N", 0.0808, 0.5688, 0.8309], ["O", 0.3479, 0.5492, 0.828], ["Hf", 0.6093, 0.138, 0.4193], ["O", 0.2114, 0.8124, 0.7711], ["Hf", 0.9604, 0.1782, 0.4232], ["N", 0.9371, 0.752, 0.7942], ["O", 0.2364, 0.1335, 0.3375], ["Be", 0.252, 0.3279, 0.6738], ["N", 0.0176, 0.0134, 0.5808], ["O", 0.7161, 0.1166, 0.7172], ["Hf", 0.3148, 0.7713, 0.319], ["O", 0.4716, 0.2603, 0.7903], ["O", 0.0857, 0.8131, 0.6075], ["N", 0.7443, 0.4968, 0.3337], ["O", 0.9162, 0.0022, 0.7778], ["Be", 0.2053, 0.8997, 0.4352], ["N", 0.4012, 0.4343, 0.71], ["O", 0.4855, 0.0216, 0.3466], ["O", 0.8872, 0.8078, 0.3532], ["Hf", 0.213, 0.7836, 0.6679], ["N", 0.5084, 0.6926, 0.6548], ["Be", 0.5228, 0.6467, 0.381], ["Be", 0.7965, 0.9565, 0.8242], ["O", 0.0336, 0.5743, 0.4842], ["O", 0.2036, 0.5784, 0.2741], ["O", 0.6001, 0.0689, 0.6168], ["O", 0.216, 0.4856, 0.514], ["Hf", 0.2328, 0.6271, 0.4459], ["O", 0.8277, 0.9871, 0.4732], ["O", 0.0577, 0.9324, 0.2509], ["O", 0.0077, 0.2223, 0.3248], ["N", 0.2595, 0.6239, 0.713], ["Hf", 0.3233, 0.7066, 0.7914], ["Hf", 0.8901, 0.8441, 0.442], ["Hf", 0.6222, 0.5723, 0.4849], ["O", 0.3817, 0.8207, 0.6206], ["Be", 0.5981, 0.0034, 0.8067], ["Be", 0.4174, 0.3277, 0.5462], ["Be", 0.5867, 0.0167, 0.2982], ["O", 0.6091, 0.1641, 0.5097], ["O", 0.5591, 0.3725, 0.5124], ["O", 0.6676, 0.5367, 0.6456], ["Be", 0.7381, 0.2067, 0.656], ["O", 0.743, 0.0593, 0.837], ["Hf", 0.1288, 0.3934, 0.8299], ["Hf", 0.7284, 0.3636, 0.2648], ["Be", 0.9959, 0.8856, 0.624], ["Hf", 0.3938, 0.1223, 0.3021], ["Be", 0.6875, 0.3364, 0.5108], ["Hf", 0.4993, 0.957, 0.5387], ["O", 0.712, 0.1752, 0.2823], ["N", 0.9634, 0.5597, 0.7226], ["N", 0.7708, 0.3353, 0.8266], ["Hf", 0.8933, 0.518, 0.4013], ["Hf", 0.8213, 0.6315, 0.7253], ["N", 0.3517, 0.0054, 0.6908], ["Hf", 0.3392, 0.0312, 0.7766], ["Be", 0.5946, 0.4189, 0.3705], ["Hf", 0.4707, 0.1534, 0.6332], ["O", 0.0925, 0.7181, 0.2967], ["O", 0.1862, 0.3255, 0.4165], ["Be", 0.0485, 0.6879, 0.7878], ["Hf", 0.9894, 0.4109, 0.5534], ["O", 0.4201, 0.3066, 0.6158], ["N", 0.8239, 0.6247, 0.4509], ["Hf", 0.0607, 0.454, 0.6858], ["Be", 0.7588, 0.6642, 0.3295], ["O", 0.8741, 0.7853, 0.6656], ["Be", 0.9266, 0.4381, 0.7859], ["O", 0.7581, 0.3471, 0.441], ["O", 0.5171, 0.2741, 0.2496], ["O", 0.7803, 0.1409, 0.384], ["O", 0.5153, 0.0772, 0.8244], ["N", 0.5131, 0.8609, 0.7689], ["Be", 0.0624, 0.5806, 0.267], ["Hf", 0.9014, 0.1197, 0.707], ["Be", 0.8189, 0.2194, 0.8449], ["O", 0.9641, 0.2679, 0.8838], ["Be", 0.5998, 0.2398, 0.8125], ["Hf", 0.1885, 0.0364, 0.5317], ["O", 0.5216, 0.8589, 0.2831], ["Hf", 0.6908, 0.7483, 0.6151], ["O", 0.4986, 0.5811, 0.5494], ["Be", 0.784, 0.6785, 0.8382], ["O", 0.5112, 0.2552, 0.3773], ["N", 0.3549, 0.6255, 0.3766], ["Hf", 0.9481, 0.6698, 0.533], ["O", 0.3291, 0.3981, 0.2891], ["O", 0.2259, 0.2844, 0.8126], ["Hf", 0.3266, 0.2455, 0.419], ["Be", 0.1569, 0.1658, 0.7662], ["O", 0.5621, 0.9485, 0.4532], ["N", 0.7404, 0.8047, 0.8593], ["Be", 0.7792, 0.4556, 0.8656], ["O", 0.2363, 0.7946, 0.4012], ["Hf", 0.4467, 0.4334, 0.7925], ["N", 0.8018, 0.982, 0.2874], ["O", 0.777, 0.5754, 0.8877], ["N", 0.0706, 0.8592, 0.4798], ["O", 0.3486, 0.7534, 0.5138], ["N", 0.6202, 0.679, 0.3173], ["Be", 0.656, 0.8811, 0.473], ["Be", 0.9987, 0.9172, 0.786], ["Be", 0.1786, 0.3306, 0.4953], ["O", 0.9234, 0.4644, 0.2437], ["O", 0.3589, 0.0341, 0.5646], ["O", 0.0589, 0.4797, 0.3844], ["Be", 0.1356, 0.8531, 0.2614], ["N", 0.9896, 0.2482, 0.5083], ["N", 0.9974, 0.3316, 0.7614], ["Hf", 0.3473, 0.6212, 0.582], ["Hf", 0.8718, 0.0664, 0.5652], ["O", 0.1588, 0.0307, 0.7841], ["Hf", 0.0017, 0.008, 0.3143], ["Be", 0.3729, 0.5664, 0.6901], ["Hf", 0.198, 0.4349, 0.3328], ["O", 0.1187, 0.5855, 0.6064], ["O", 0.0269, 0.0419, 0.4059], ["O", 0.6689, 0.3054, 0.6582], ["Be", 0.8337, 0.1427, 0.3141], ["N", 0.8199, 0.4529, 0.5601], ["N", 0.772, 0.9543, 0.6505], ["O", 0.6444, 0.8846, 0.5483], ["O", 0.2372, 0.4404, 0.6358], ["O", 0.6562, 0.5704, 0.7836], ["Hf", 0.568, 0.9079, 0.6808], ["O", 0.1254, 0.1965, 0.7022], ["H", 0.8069, 0.9996, 0.2427], ["H", 0.3569, 0.9355, 0.2179], ["H", 0.5438, 0.6026, 0.2917], ["H", 0.3798, 0.3713, 0.2627], ["H", 0.0635, 0.5829, 0.8742], ["H", 0.7716, 0.8245, 0.9024], ["H", 0.9608, 0.1962, 0.9094], ["H", 0.6336, 0.7577, 0.8624]]}, "definitions": "The barrier for holes is the channel's valence edge less the insulator's, and that for electrons is the insulator's conduction edge less the channel's. By our own rule, the glass's valence edge passes over one filled level for every 20 anions, which in oxides usually puts it 0.2 to 0.7 eV under the highest, and with nitrogen can put it further. Its conduction edge passes over up to as many empty levels that are spread over fewer than ten atoms.", "run_times": ["r²SCAN and HSE06 on the channel in our DFT code, 2 runs (3 to 12 atoms): 8 to 30 s each on 16 vCPUs (AMD EPYC, Intel Xeon).", "melt, quench and vibrations of the glass with PET-MAD, 6 runs (120 atoms): 2,384 to 2,789 s each on 4 vCPUs (AMD EPYC).", "r²SCAN relaxation of the glass in our DFT code, 6 runs (120 atoms): 161 to 2,088 s each on 16 vCPUs (AMD EPYC, Intel Xeon).", "levels of the glass in our DFT code, once with HSE06 and twice with dielectric-dependent PBE0, 6 runs (120 atoms): 482 to 999 s each on 16 vCPUs (AMD EPYC, Intel Xeon).", "melt and quench of the film with PET-MAD, 16 runs (145 atoms): 2,393 to 2,933 s each on 4 vCPUs (AMD EPYC).", "relaxation of the sheet on the film with PET-MAD and D3, 16 runs (181 atoms): 491 to 1,113 s each on 4 vCPUs (AMD EPYC).", "r²SCAN+rVV10 relaxation of the stack in our DFT code, 16 runs (181 atoms): 78 to 226 s each on 16 vCPUs (AMD EPYC, Intel Xeon)."]}